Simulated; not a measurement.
{"formula": "RbGdSeS", "space_group": "R3m", "property": "relaxed structure and formation energy", "method": {"name": "r²SCAN+rVV10", "program": "dft"}, "notes": ["A learned potential took the relaxation's first steps, and DFT finished it. No distortion of lower symmetry was looked for, except any that an order of spins or orbitals brings, so the crystal may be unstable against one.", "The hull is built from a list of measured and predicted phases of these elements, in the same method. Most of those were relaxed by a learned potential and then loosely by DFT, which in a few left the potential's cell as it was.", "Our list of phases has no other structure of this formula, so none was compared.", "Its gap is called direct or indirect in the zone of the magnetic cell, which is twice as large as the crystal's primitive cell and folds its bands.", "The gap in r²SCAN+rVV10 is typically 20 to 30% too narrow, by our tests.", "r²SCAN+rVV10 can choose the wrong magnetic order, or give one to a crystal that really has none."], "values": {"formation_energy_eV_per_atom": -2.069, "energy_above_hull_meV_per_atom": 4, "cohesive_energy_eV_per_atom": 4.79, "band_gap_eV": 2.37, "gap_is_direct": false, "least_direct_gap_eV": 2.47, "density_g_per_cm3": 5.04, "volume_Å3_per_atom": 29.12, "magnetic_order": "antiferromagnetic", "kind_of_order_is_decided_in_this_method": true, "net_moment_μB_per_formula_unit": 0.0, "dimensions_of_bonding": 3, "is_polar": true, "nearest_neighbours_Å": {"Gd–S": 2.8, "Gd–Se": 2.9, "Rb–S": 3.34}, "neighbours": {"Rb": "3 S at 3.34 Å and 3 Se at 3.38 Å [RbS₃Se₃ octahedron, angles 76 to 103°]", "Gd": "3 S at 2.80 Å and 3 Se at 2.90 Å [GdS₃Se₃ octahedron, angles 86 to 96°]", "Se": "3 Gd at 2.90 Å and 3 Rb at 3.38 Å", "S": "3 Gd at 2.80 Å and 3 Rb at 3.34 Å"}, "lowest_mixture_of_other_formulas": [{"formula": "RbGdS2", "space_group": "R-3m", "share_of_atoms": 0.5, "formation_energy_eV_per_atom": -2.139, "structure_is_from": "the Materials Project"}, {"formula": "RbGdSe2", "space_group": "R-3m", "share_of_atoms": 0.5, "formation_energy_eV_per_atom": -2.008, "structure_is_from": "the Materials Project"}], "energy_above_that_mixture_meV_per_atom": 4}, "structure": {"cell": {"a": 4.164, "c": 23.271}, "sites": [["Rb", "3a", 0, 0, 0], ["Gd", "3a", 0, 0, 0.4948], ["Se", "3a", 0, 0, 0.2309], ["S", "3a", 0, 0, 0.7661]], "relaxed_in": "r²SCAN+rVV10", "before_relaxation": {"source": "a calculated one from the Open Quantum Materials Database", "space_group": "R3m", "cell": {"a": 4.196, "c": 23.546}, "sites": [["Rb", "3a", 0, 0, 0], ["Gd", "3a", 0, 0, 0.4955], ["Se", "3a", 0, 0, 0.2316], ["S", "3a", 0, 0, 0.7678]]}}, "notes_on_the_results": {"notes": ["Through its 3 Se and 3 S, Gd shares edges with 6 Gd. That count leaves out Rb.", "The formation energy is relative to bcc Rb, ferromagnetic hcp Gd, trigonal Se and orthorhombic S₈."], "on_the_method": {"known_error": "On compounds with a large volume per atom in our tests, it missed measured formation enthalpies by 0.06 eV per atom and volumes by 1.7% on average. Its competing phases and elements may have used any of our builds. Put on one zero, their energies agreed within 0.13 meV per atom in nine of ten, but about one magnetic run in fifty ended in another state."}}, "run_times": {"relaxation_and_ground_state": ["The learned potential PET-OMat, first guess at the structure, which DFT may not use (4 atoms): 9 s on 4 vCPUs (AMD EPYC).", "r²SCAN+rVV10 single point, 9 runs (spin-polarised): from 10 s (4 atoms, 98 k-points, light settings) to 20 s (4 atoms, 392 k-points) on 4 vCPUs (Intel Xeon), summing to 2.0 min.", "r²SCAN+rVV10 single point, 2 runs (spin-polarised): 15 s (16 atoms, 36 k-points, light settings) and 18 s (8 atoms, 196 k-points) on 16 vCPUs (Intel Xeon).", "r²SCAN+rVV10 relaxation (4 atoms, 100 k-points, spin-polarised, 5 steps): 21 s on 4 vCPUs (Intel Xeon).", "r²SCAN+rVV10 single point with band energies, 2 runs (8 atoms, 196 k-points, spin-polarised): 18 s (bands at 10 k-points) and 42 s (bands at 88 k-points) on 16 vCPUs (Intel Xeon).", "Together these used 35 vCPU-minutes."]}}